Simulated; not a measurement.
{"formula": "BaB4O7", "space_group": "Pnma", "property": "surface energy and band edges", "of": {"face": "(0 0 1)", "termination": "BaB2O3 (out of BaB4O3), with 2 B (out of BaB4O3) at 0.34 Å, 4 O at 0.69 Å, 4 O at 1.76 Å, BaB4O3 at 2.14 Å and BaB4O3 at 2.46 Å beneath it as cut"}, "method": {"name": "r²SCAN on a slab, with HSE06 for the band edges that are marked so", "program": "dft", "known_error": "In our tests on ten faces, ionisation energies were on average 0.4 eV off in HSE06 and 0.8 in r²SCAN, and up to 1.1 and 1.7 too low (MgO), and seven faces' affinities 0.3 and 0.4 eV off on average, and up to 0.9 and 1.2; the surface energy is untested."}, "notes": ["The cut isn't flat, but goes round some atoms.", "The cut breaks 20.2 Ba–O (2.70 to 3.12 Å) and 8.1 B–O (1.55 to 1.58 Å) bonds per nm², for the two new faces together.", "The slab is bare and stoichiometric. A learned potential (PET-OMat) chose its cut and starting positions, from which r²SCAN relaxed it, with its middle held. A reconstruction may have been missed.", "The remaining notes are on the crystal's structure and ground state.", "The measured crystal that matches it was made under high pressure, and may be only metastable at normal pressure.", "The gap in r²SCAN is typically 20 to 30% too narrow, by our tests."], "caution": "Some of these results are doubtful; see the notes after them.", "structure": {"cell": {"a": 9.014, "b": 10.997, "c": 4.306}, "sites": [["Ba", "4c", 0.1473, 0.25, 0.2297], ["B", "8d", 0.0894, 0.6264, 0.2062], ["B", "8d", 0.1578, 0.0005, 0.7216], ["O", "4c", 0.3665, 0.25, 0.7861], ["O", "8d", 0.0634, 0.1045, 0.7041], ["O", "8d", 0.1089, 0.6059, 0.8748], ["O", "8d", 0.1957, 0.538, 0.3777]], "relaxed_in": "r²SCAN", "starting_structure": "a measured one from the Crystallography Open Database", "slab": {"atoms": 240, "thickness_A": 21.5, "surface_cell": {"a": 9.01, "b": 11.0, "gamma": 90.0}}}, "values": {"surface_energy_J_per_m2": 0.82, "ionisation_energy_eV": 5.58, "electron_affinity_eV": -1.62, "ionisation_energy_hse06_eV": 6.41, "electron_affinity_hse06_eV": -1.98, "tensile_surface_stress_averaged_over_directions_N_per_m": 0.7, "outer_atoms_move_out_from_slab_middle_A": {"Ba": -0.23, "B": -0.36, "O": {"least": 0.04, "greatest": 0.22}}}, "ground_state": {"method": "r²SCAN", "program": "dft", "energy_above_hull_meV_per_atom": 0, "magnetic_order": "none"}, "notes_on_the_results": {"notes": ["The slab's lowest empty level lies 2.2 eV below the crystal's conduction band. It isn't counted as a state of the face, since it is bound by under 0.7 eV, if at all, and so probably spreads into the vacuum.", "The gap is wider than any in our tests, so the band edges may be off by more than in those.", "Another cut of this face gives 0.81 J/m²."]}, "run_times": {"this_property": ["The learned potential PET-OMat, first guess at the structure, which DFT may not use (48 atoms): 16 s on 4 vCPUs (Intel Xeon).", "The learned potential PET-OMat, screening and relaxations of candidate slabs, 5 runs: from 14 s (at most 128 atoms) to 30 min (at most 200 atoms, 9 faces) on 16 vCPUs (AMD EPYC), summing to 52 min.", "r²SCAN relaxation in a fixed cell, 8 runs (cell with vacuum): from 48 s (96 atoms, 8 k-points, 7 steps) to 2.2 min (240 atoms, 4 k-points, 9 steps) on 16 vCPUs (AMD EPYC), summing to 11 min.", "r²SCAN single point, 13 runs: from 13 s (48 atoms, 42 k-points) to 2.0 min (240 atoms, 6 k-points, cell with vacuum) on 16 vCPUs (AMD EPYC), summing to 11 min.", "r²SCAN single point, 2 runs (48 atoms): 21 s (30 k-points) and 26 s (36 k-points) on 4 vCPUs (AMD EPYC).", "r²SCAN single point with band energies, 4 runs (cell with vacuum): from 94 s (144 atoms, 10 k-points, bands at 21 k-points) to 4.9 min (240 atoms, 6 k-points, bands at 12 k-points) on 16 vCPUs (AMD EPYC), summing to 12 min.", "r²SCAN single point with band energies, 2 runs (48 atoms, bands at 1 k-point): 16 s (12 k-points) and 17 s (20 k-points) on 4 vCPUs (AMD EPYC).", "HSE06 single point with band energies (48 atoms, 12 k-points, bands at 2 k-points): 34 s on 16 vCPUs (AMD EPYC).", "HSE06 single point, 4 runs (cell with vacuum): from 96 s (96 atoms, 6 k-points) to 3.7 min (144 atoms, 4 k-points) on 16 vCPUs (AMD EPYC), summing to 12 min.", "Together these used 27 vCPU-hours.", "These runs were for 4 cuts of its faces together."]}}